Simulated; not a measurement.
{"formula": "PdO2", "space_group": "Pnnm", "property": "surface energy and band edges", "of": {"face": "(1 1 0)", "termination": "O, with O at 0.89 Å and 2 Pd at 1.22 Å beneath it as cut"}, "method": {"name": "r²SCAN on a slab, with HSE06 for the band edges that are marked so", "program": "dft", "known_error": "In our tests on ten faces, ionisation energies were on average 0.4 eV off in HSE06 and 0.8 in r²SCAN, and up to 1.1 and 1.7 too low (MgO), and seven faces' affinities 0.3 and 0.4 eV off on average, and up to 0.9 and 1.2; the surface energy is untested."}, "notes": ["The band edges given are the crystal's own.", "The surface stress is rough: in our test on one face of a metal, it went from 0.8 to 1.9 N/m with the mesh and the thickness.", "The cut breaks 10.2 Pd–O (1.99 Å) bonds per nm², for the two new faces together.", "The slab is bare and stoichiometric. A learned potential (PET-OMat) chose its cut and starting positions, from which r²SCAN relaxed it, with its middle held. A reconstruction may have been missed."], "caution": "Some of these results are doubtful; see the notes after them.", "structure": {"cell": {"a": 4.499, "b": 4.507, "c": 3.092}, "sites": [["Pd", "2a", 0, 0, 0], ["O", "4g", 0.3599, 0.2576, 0]], "relaxed_in": "r²SCAN", "starting_structure": "a calculated one from the Open Quantum Materials Database", "slab": {"atoms": 42, "thickness_A": 22.3, "surface_cell": {"a": 3.09, "b": 6.37, "gamma": 90.0}}}, "values": {"surface_energy_J_per_m2": 1.23, "ionisation_energy_eV": 7.76, "electron_affinity_eV": 7.33, "ionisation_energy_hse06_eV": 8.89, "electron_affinity_hse06_eV": 7.49, "work_function_eV": 7.52, "gap_at_face_eV": 0.0, "tensile_surface_stress_averaged_over_directions_N_per_m": 1.2, "outer_atoms_move_out_from_slab_middle_A": {"O": 0.04}}, "ground_state": {"method": "r²SCAN", "program": "dft", "energy_above_hull_meV_per_atom": 0, "magnetic_order": "none"}, "notes_on_the_results": {"notes": ["The face has states of its own at the Fermi level. Moments or a larger reconstruction could open a gap and lower the energy.", "HSE06 was run on a mesh that is coarse for a slab with no gap, so its band edges are less sure.", "The remaining notes are on the crystal's structure and ground state.", "In r²SCAN, a gap as narrow as this crystal's is often half the real one, or less."]}, "run_times": {"this_property": ["The learned potential PET-OMat, first guess at the structure, which DFT may not use (6 atoms): 9 s on 4 vCPUs (AMD EPYC).", "The learned potential PET-OMat, screening and relaxations of candidate slabs, 3 runs (at most 128 atoms): from 36 s (1 face) to 3.8 min (13 faces) on 16 vCPUs, summing to 5.1 min.", "r²SCAN relaxation in a fixed cell, 9 runs (cell with vacuum): from 8 s (18 atoms, 40 k-points, 5 steps) to 1.7 min (42 atoms, 72 k-points, 4 steps) on 16 vCPUs, summing to 3.8 min.", "r²SCAN single point, 9 runs: from 6 s (6 atoms, 3,240 k-points) to 48 s (18 atoms, 234 k-points, cell with vacuum) on 16 vCPUs, summing to 4.0 min.", "r²SCAN single point, 3 runs (cell with vacuum): from 8 s (18 atoms, 35 k-points) to 16 s (30 atoms, 28 k-points) on 4 vCPUs (AMD EPYC), summing to 33 s.", "r²SCAN single point with band energies, 2 runs (cell with vacuum): 48 s (42 atoms, 162 k-points, bands at 28 k-points) and 49 s (30 atoms, 234 k-points, bands at 44 k-points) on 16 vCPUs (AMD EPYC).", "r²SCAN single point with band energies, 2 runs (6 atoms, bands at 1 k-point): 5 s (250 k-points) and 7 s (432 k-points) on 4 vCPUs.", "HSE06 single point with band energies (6 atoms, 250 k-points, bands at 5 k-points): 10 s on 16 vCPUs (Intel Xeon).", "HSE06 single point, 3 runs (cell with vacuum): from 34 s (18 atoms, 35 k-points) to 2.5 min (30 atoms, 28 k-points) on 16 vCPUs, summing to 4.0 min.", "Together these used 5.1 vCPU-hours.", "These runs were for 3 cuts of its faces together."]}}